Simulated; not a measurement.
{"fragment": "Cl", "formula": "Cl", "covered_by": "Cl*, 6 in the cell, or 5.9 a nm²", "face": "RhAl(110)", "about": "Part of a network of reactions for the thermal atomic layer deposition of RhAl on itself. The slab was cut from the crystal at rev-vdW-DF2's lattice (a = 2.990 Å), and is 6.4 Å thick, with its lowest 50% of atoms held and Al and Rh outermost. In rev-vdW-DF2 it had the lowest surface energy of 8 endings of 5 low-index faces that aren't polar, each in its smallest cell, at chemical potentials midway between those of the film's equilibria with its two neighbouring solids. In rev-vdW-DF2's tests of this slab with Cl, CO and an adatom, a finer k-mesh than the energies' moved an energy of adsorption by up to 0.04 eV (2.3%), a wider cell (where the site was the same) by 0.009 eV (0.5%), and more held layers by 0.06 eV (3.7%), where the percentages are of those energies' mean size.", "method": "Plane-wave PAW DFT in our DFT code. rev-vdW-DF2 made the structures and vibrations, from starts that learned potentials proposed, and r²SCAN+rVV10, optB88-vdW and RPBE are single points on those structures. optB88-vdW is close kin to rev-vdW-DF2, so their agreement shows little. RPBE has no dispersion, so it binds large fragments too weakly, to the slab and to each other. A star marks what is adsorbed. Energies are electronic, with no zero-point energy unless they say so. PET-MAD ran with D3 dispersion. The slab is Al32Rh32, with its lowest 32 atoms held, in a cell of 1.01 nm² by 22.5 Å, with a dipole correction. Its k-mesh is 2×2 shifted for structures and 3×3 for energies, which are extrapolated from a Gaussian smearing of 0.2 eV. Each energy had a search for lower electronic states. rev-vdW-DF2's also tested for a magnet, and the other methods have spin only where it found one. In a bond or a structure the slab's atoms are marked (s) and the layer's (l), and z is from the slab's highest atom under the layer alone. Atoms count as bonded within 1.22 times the sum of their covalent radii plus 0.1 Å, and hollows of different stacking aren't told apart. Wavenumbers are with the slab held still, so by the reduced mass the stretch of a bond to one of its atoms is too low, by up to about half where that atom is much the lighter. The layer is held still too, so the stretch of a heavy atom's bond to one of its light atoms can be several times too low. The layer's copies are spectators, and whatever the equation names is added to them. Every structure has that same count, which stay whole on the slab but are arranged anew, and its energy is taken against the layer alone, as its own search arranged it, which needn't be the lowest way. What is added can squeeze the spectators into the rest of a small cell, which can cost more than on a wide face at this coverage. Only a metal atom that is added, bare or in a complex, may bond to spectators, and not if one of its ligands is their like. Any other bond to one counts as another species, and so as another step. Whether such a layer would form, or last at a process's temperature, isn't tested here.", "the_layer_alone_in_rev-vdW-DF2": {"copies_by_their_bonds": {"Cl to 1 Al and 1 Rh": 4, "Cl to 1 Al and 2 Rh": 2}}, "known_errors": ["Against 9 binding energies of H, O and small molecules on Ru, Rh and Ir, derived from measurements, the mean absolute error was 0.33 eV (29% of the mean size) in rev-vdW-DF2, 0.49 (43%) in r²SCAN+rVV10, 0.33 (29%) in optB88-vdW and 0.29 (25%) in RPBE. In rev-vdW-DF2, all of them were too strong. RPBE's error is mostly that of NH₃ and two alkanes, which it binds too weakly or not at all. In rev-vdW-DF2, 7 differences between them of over 0.2 eV (0.61 on average) were 25% off, and 100% had the right sign. So rev-vdW-DF2 missed our pass mark (0.2 eV and 25%, with differences under 50% off and 85% right in sign). Trends between faces are barely tested. No measured case had a halogen, a precursor or a large ligand, or was on Mo or a compound.", "That check is of clean faces. Among spectators only two values were checked, water's binding among O on Ru and CO's barrier to burning among O on Rh (with 0.44 of a layer, against the measured 0.5), and the mean absolute error was 0.18 eV (20% of the mean size) in rev-vdW-DF2, 0.33 (37%) in r²SCAN+rVV10, 0.18 (21%) in optB88-vdW and 0.27 (30%) in RPBE. These are too few for a pass.", "A lower arrangement may exist. A fragment that is no step's reactant has seldom had such a start.", "Of 161 random states and tops on covered faces, a search twice as long from another seed found one lower by over 0.1 eV for 29 (18%), by 1.12 eV at most, and only a higher one for 25. It found one for 1 of the 2 that had none.", "In 14 random cases with no spin in the narrower cells, VASP's r²SCAN+rVV10 gave the saddles' heights over their two ends within 0.008 eV of this program's on average (1.0% of their mean size), and 0.04 eV at worst."], "search": "The learned potential PET-MAD relaxed 72 starts, and then 32 changes to the lowest. Another learned potential relaxed the lowest again. DFT relaxed 5 of the proposed structures.", "reaction": "Cl(g) → Cl*", "its_energy_eV": {"covered": {"rev-vdW-DF2": -2.96, "r²SCAN+rVV10": -2.99, "optB88-vdW": -2.93, "RPBE": -2.21, "range": "0.78 eV, 28% of their mean size (0.06 eV without RPBE)", "signs": "agree"}, "clean": {"rev-vdW-DF2": -3.55, "r²SCAN+rVV10": -3.69, "optB88-vdW": -3.5, "RPBE": -3.0}}, "rise_from_the_clean_face_eV": {"rev-vdW-DF2": 0.59, "r²SCAN+rVV10": 0.7, "optB88-vdW": 0.57, "RPBE": 0.79, "range": "0.22 eV, 33% of their mean size (0.13 eV without RPBE)", "signs": "agree"}, "in_rev-vdW-DF2": {"bonded": "Cl to 1 Al and 2 Rh", "bonded_on_the_clean_face": "Cl to 1 Al and 2 Rh", "bonds_to_the_slab_Å": {"Cl1–Al(s)": [2.32], "Cl1–Rh(s)": [2.6, 2.73]}, "bader_charge_e": -0.62, "work_function_eV": {"the_layer_alone": 5.65, "with_it": 5.67}, "wavenumbers_cm-1": "106 139 232", "to_the_nearest_spectators_Å": ["Cl1–Cl(l) 3.25", "Cl1–Cl(l) 3.60", "Cl1–Cl(l) 3.81"], "structure_Å": "Cl1 0.00 0.00 1.74; Al(s) 1.11 -0.85 -0.11; Rh(s) 0.14 1.58 -0.32; Rh(s) -1.52 -0.78 -0.39; Cl(l) 3.22 0.43 1.81; Cl(l) -1.88 -3.07 1.88; Cl(l) -3.73 0.76 1.76"}, "run_times": ["a search for a fragment's layers with the learned potential PET-MAD (80 atoms): 2,173 s on 16 vCPUs (AMD EPYC).", "anneals by molecular dynamics, and relaxations with a learned potential, and not DFT, 2 runs (70 to 71 atoms): 98 s each on one shared H100.", "relaxations with a learned potential, and not DFT, 3 runs (70 to 71 atoms): 1 s each on one shared H100.", "rev-vdW-DF2 relaxation of a slab in our DFT code, 13 runs (70 to 71 atoms): 30 to 90 s each on 16 vCPUs (AMD EPYC, Intel Xeon).", "rev-vdW-DF2 single point on a slab in our DFT code, with a search for lower electronic states, 5 runs (70 to 71 atoms): 21 to 500 s each on 16 vCPUs (AMD EPYC, Intel Xeon).", "a search for a fragment's poses with the learned potential PET-MAD (65 atoms): 50 s on 16 vCPUs (Intel Xeon).", "a search for a fragment's poses among spectators with the learned potential PET-MAD (71 atoms): 172 s on 16 vCPUs (AMD EPYC).", "r²SCAN+rVV10 single point on a slab in our DFT code, with a search for lower electronic states, 2 runs (70 to 71 atoms): 107 to 331 s each on 16 vCPUs (AMD EPYC, Intel Xeon).", "optB88-vdW single point on a slab in our DFT code, with a search for lower electronic states, 2 runs (70 to 71 atoms): 25 to 41 s each on 16 vCPUs (AMD EPYC).", "RPBE single point on a slab in our DFT code, with a search for lower electronic states, 2 runs (70 to 71 atoms): 27 to 28 s each on 16 vCPUs (AMD EPYC).", "rev-vdW-DF2 force constants of an adsorbate by finite differences in our DFT code (71 atoms): 61 s on 16 vCPUs (AMD EPYC)."]}